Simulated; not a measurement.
{"formula": "PbPuF6", "space_group": "R-3m", "property": "orbital make-up of the electronic states", "method": {"name": "r²SCAN+U (U = 1 eV on Pu), with Löwdin's projections of the states", "program": "dft", "known_error": "We haven't tested it with a U on an f shell, and without a U another choice of orbitals often changes a share by 10 to 60% of itself, and typically moves a centre by 0.1 eV, or by 0.3 for an early metal's d and 0.7 for a metal's p."}, "notes": ["The DFT code projects the states on free atoms' orbitals, made orthogonal by Löwdin's method, and our own script averages over energy, so counts and shares are approximate.", "A shell's centre is the mean energy of the middle 80% of its filled states, over all its element's atoms, and its marks are the means around their 10% and 90% points. Its count includes its share of the bonds, so a formally empty shell has one too.", "What a shell has below the lowest energy that is counted, as in the 2s bands of N, O and F, is left out, so its count can be short.", "Energies are from the valence-band top, and states are counted down to −12 eV, or −17 for Pb 6s. A shell may have gaps between its marks, so its centre is a mean and needn't be a level. Weight in a distant band can pull a mark far out, and the centre too.", "The U lowers the filled states of the shell that it acts on and raises the empty ones, so these figures depend on its size.", "In reality the 5f states of Pu are much changed by spin–orbit coupling and by correlation, which are left out, so their figures are only a rough guide.", "The shares of the highest filled and the lowest empty state are means over any states that are degenerate with them. Those within 0.3 eV can differ, since a flatter band nearby can outweigh that state.", "The rest of the states lies in shells that aren't named, such as most elements' outer s, or in no orbital, as between the atoms. Most metals' empty p shells aren't projected on, so their neighbours' counts and shares take in part of that weight.", "The d shell of Pu is wide enough to take in part of the neighbours' states, so its weight in the filled states can be too high.", "These states are calculated without spin–orbit coupling, which would split Pb 6p.", "The remaining notes are on the crystal's structure and ground state.", "r²SCAN+U can choose the wrong magnetic order, or give one to a crystal that really has none."], "caution": "The crystal's structure or ground state is in some doubt; see the notes after the results.", "structure": {"cell": {"a": 6.393, "c": 16.591}, "sites": [["Pb", "3a", 0, 0, 0], ["Pu", "3b", 0, 0, 0.5], ["F", "18h", 0.1556, 0.8444, 0.579]], "relaxed_in": "r²SCAN+U (U = 1 eV on Pu)", "starting_structure": "a calculated one from the Open Quantum Materials Database"}, "values": {"filled_shells": {"Pb 6s": {"electrons_per_atom": 1.9, "centre_eV": -4.95, "lower_mark_eV": -7.1, "upper_mark_eV": -1.2}, "Pb 6p": {"electrons_per_atom": 0.6, "centre_eV": -4.39, "lower_mark_eV": -5.0, "upper_mark_eV": -3.1}, "Pu 6d": {"electrons_per_atom": 1.1, "centre_eV": -3.97, "lower_mark_eV": -4.9, "upper_mark_eV": -3.3}, "Pu 5f": {"electrons_per_atom": 4.6, "centre_eV": -1.57, "lower_mark_eV": -3.8, "upper_mark_eV": -0.5}, "F 2p": {"electrons_per_atom": 5.5, "centre_eV": -3.45, "lower_mark_eV": -4.7, "upper_mark_eV": -2.5}}, "shares_within_0.3_eV_of_the_valence_band_top_percent": {"Pu 5f": 59, "F 2p": 28, "Pb 6s": 10, "the rest": 3}, "shares_within_0.3_eV_of_the_conduction_band_bottom_percent": {"Pu 5f": 92, "F 2p": 5, "the rest": 2}, "shares_of_the_highest_filled_state_percent": {"Pu 5f": 53, "F 2p": 32, "Pb 6s": 14, "the rest": 2}, "shares_of_the_lowest_empty_state_percent": {"Pu 5f": 94, "F 2p": 4, "Pb 6p": 1, "the rest": 2}, "other_spins_edge_below_the_valence_band_top_eV": 0.83, "other_spins_edge_above_the_conduction_band_bottom_eV": 1.01, "top_and_bottom_have_opposite_spins": false}, "ground_state": {"method": "r²SCAN+U", "program": "dft", "energy_above_hull_meV_per_atom": 79, "magnetic_order": "ferromagnetic", "kind_of_order_is_decided_in_this_method": false}, "notes_on_the_results": {"notes": ["The remaining notes are on the crystal's structure and ground state.", "The crystal's relaxation began in space group Fm-3m with 8 atoms in the primitive cell, and didn't keep that symmetry.", "The ground state's moments on plutonium are the spins alone, without the orbital moments that spin–orbit coupling brings. The real moments on plutonium, and their order, may be quite different, or they may vanish.", "The magnetic order is undecided, since the lowest states are too close to rank with confidence.", "The gap depends on the order: in r²SCAN+U and on the same k-points, another state, with opposed spins and no net moment, has a gap that is 0.20 eV wider.", "The electrons with a U may settle in several states, and this is the lowest that a search found in this cell. An order of f orbitals can distort a crystal far more here than it really does."]}, "run_times": {"this_property": ["r²SCAN+U single point with density of states (8 atoms, 5×5×5 k-mesh, 11×11×11 k-mesh for the density of states, spin-polarised): 49 s on 16 vCPUs (Intel Xeon)."]}}